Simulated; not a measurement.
{"formula": "C10H12Br2O4", "space_group": "P2_1/c", "property": "relaxed structure and formation energy", "method": {"name": "r²SCAN+rVV10", "program": "dft", "known_error": "On molecular and organic crystals with hydrogen in our tests, none with a Hubbard U, it put 14 formation energies 0.1 eV per atom below their measured enthalpies, and made volumes 5% too small, on average. Its competing phases and elements may have used any of our builds. Put on one zero, their energies agreed within 0.13 meV per atom in nine of ten, but about one magnetic run in fifty ended in another state."}, "notes": ["The hull is built from a list of measured and predicted phases of these elements, in the same method. Most of those were relaxed by a learned potential and then loosely by DFT, which in a few left the potential's cell as it was.", "The formation energy leaves out zero-point energy, which matters with so much hydrogen.", "The cohesive energy is relative to free atoms, and not to free molecules.", "An organic compound can lie far above the hull and still keep, since its bonds change only over high barriers.", "The groups are judged by their atoms' distances, and leave out bonds to metals.", "A label such as C1 counts that element's sites, in the structure's order.", "The formation energy is relative to graphite, H₂ molecules, O₂ molecules and solid Br₂.", "Our list of phases has no other structure of this formula, so none was compared.", "In a crystal of molecules, the gap in r²SCAN+rVV10 was typically 35 to 45% narrower than by G₀W₀ in our tests."], "structure": {"cell": {"a": 13.666, "b": 5.403, "c": 7.938, "beta": 99.13}, "sites": [["C", "4e", 0.0128, 0.1175, 0.4663], ["C", "4e", 0.0885, 0.1601, 0.3796], ["C", "4e", 0.1594, 0.5258, 0.8386], ["C", "4e", 0.3004, 0.586, 0.7083], ["C", "4e", 0.3486, 0.0271, 0.0707], ["H", "4e", 0.0337, 0.7732, 0.0122], ["H", "4e", 0.1009, 0.1535, 0.8369], ["H", "4e", 0.2665, 0.7613, 0.6625], ["H", "4e", 0.296, 0.0793, 0.9591], ["H", "4e", 0.3535, 0.6203, 0.8239], ["H", "4e", 0.4046, 0.5973, 0.5352], ["O", "4e", 0.1625, 0.7443, 0.8769], ["O", "4e", 0.2248, 0.0787, 0.2494], ["Br", "4e", 0.4214, 0.1682, 0.6482]], "relaxed_in": "r²SCAN+rVV10", "before_relaxation": {"source": "a measured one from the Crystallography Open Database", "space_group": "P2_1/c", "cell": {"a": 13.84, "b": 5.5, "c": 8.304, "beta": 95.62}, "sites": [["C", "4e", 0.0127, 0.1141, 0.4641], ["C", "4e", 0.0882, 0.1566, 0.3817], ["C", "4e", 0.161, 0.5256, 0.8451], ["C", "4e", 0.301, 0.5859, 0.7111], ["C", "4e", 0.3497, 0.0257, 0.0765], ["H", "4e", 0.0307, 0.7421, 0.0159], ["H", "4e", 0.0962, 0.182, 0.8445], ["H", "4e", 0.2748, 0.7401, 0.679], ["H", "4e", 0.3011, 0.0662, 0.9921], ["H", "4e", 0.3474, 0.6052, 0.8024], ["H", "4e", 0.3936, 0.5878, 0.5375], ["O", "4e", 0.1664, 0.7336, 0.8859], ["O", "4e", 0.2253, 0.0756, 0.2544], ["Br", "4e", 0.4207, 0.1784, 0.6466]]}}, "values": {"formation_energy_eV_per_atom": -0.311, "energy_above_hull_meV_per_atom": 244, "cohesive_energy_eV_per_atom": 4.58, "band_gap_eV": 2.77, "gap_is_direct": true, "least_direct_gap_eV": 2.77, "density_g_per_cm3": 2.04, "volume_Å3_per_atom": 10.33, "magnetic_order": "none", "covalent_groups_of_non_metals_per_formula_unit": {"C10H12Br2O4": 1}, "dimensions_of_bonding": 0, "is_polar": false, "nearest_neighbours_Å": {"C–H": 1.08, "C–O": 1.22, "C–Br": 1.97}, "neighbours": {"C1 and C2": "1 H at 1.08 Å and 2 C at 1.35 to 1.47 Å (C–C–C 126°)", "C3": "2 O at 1.22 and 1.35 Å and 1 C at 1.47 Å", "C4": "2 H at 1.09 Å (109° apart), 1 O at 1.44 Å and 1 C at 1.49 Å (O–C–C 109°)", "C5": "2 H at 1.09 Å (111° apart), 1 C at 1.49 Å and 1 Br at 1.97 Å (C–C–Br 112°)", "H1, H2, H3, H4, H5 and H6": "1 C at 1.08 to 1.09 Å", "O1": "1 C at 1.22 Å", "O2": "2 C at 1.35 and 1.44 Å (115° apart)", "Br": "1 C at 1.97 Å"}, "lowest_mixture_of_other_formulas": [{"formula": "(H3O)Br·2H2O", "space_group": "Cc", "share_of_atoms": 0.393, "formation_energy_eV_per_atom": -0.978, "structure_is_from": "the Materials Project"}, {"formula": "C", "share_of_atoms": 0.339}, {"formula": "(H3O)Br", "space_group": "R3m", "share_of_atoms": 0.179, "formation_energy_eV_per_atom": -0.827, "structure_is_from": "the Materials Project"}, {"formula": "CH4", "space_group": "I-43m", "share_of_atoms": 0.089, "formation_energy_eV_per_atom": -0.258, "structure_is_from": "the Materials Project"}], "energy_above_that_mixture_meV_per_atom": 244}, "measured": ["Measured at 296 K: a = 13.840 Å, b = 5.500 Å, c = 8.304 Å and β = 95.62° (Journal of the American Chemical Society, 2002; COD 4114975). The relaxed volume is 8.0% smaller. In the measured cell, the relaxed fractional coordinates put every atom but H within 0.11 Å of its measured place, and every H within 0.29 Å. A measured place of H is often rough, above all where it was found with X-rays, which hardly see H and put it too near the atom that it is bonded to."], "notes_on_the_results": {"notes": ["DFT reaches this structure both by itself and after a learned potential has taken the relaxation's first steps. No distortion of lower symmetry was looked for, except any that an order of spins or orbitals brings, so the crystal may be unstable against one.", "Its volume ends 8% smaller than in the measured structure from which it began. The calculation leaves out thermal and zero-point expansion.", "The strongest bonds, judged by their lengths, form separate C₁₀H₁₂O₄Br₂ groups, and the shortest contact between those is H–H at 2.29 Å. Between atoms other than H it is C–O at 3.12 Å.", "No moments survive from a start with parallel spins.", "The band gap is direct, at the zone-boundary point k = (0.5, 0, 0). The valence bands are as high at a point near k = (0.22, 0, 0.22), to within 0.01 eV. Here k is in the reciprocal axes of the conventional cell."]}, "run_times": {"relaxation_and_ground_state": ["The learned potential PET-MAD, first guess at the structure, which DFT may not use (56 atoms): 34 s on 4 vCPUs (AMD EPYC).", "r²SCAN+rVV10 single point, 2 runs (56 atoms, 18 k-points, spin-polarised): 10 to 11 s each on 16 vCPUs (AMD EPYC).", "r²SCAN+rVV10 relaxation, 5 runs (56 atoms): from 9 s (18 k-points, 2 steps) to 24 s (18 k-points, 15 steps) on 16 vCPUs (AMD EPYC), summing to 83 s.", "r²SCAN+rVV10 single point with band energies, 2 runs (56 atoms, 18 k-points): 10 s (bands at 23 k-points) and 19 s (bands at 56 k-points) on 16 vCPUs (AMD EPYC).", "Together these used 38 vCPU-minutes."]}}